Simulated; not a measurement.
{"formula": "Ba5Pt", "space_group": "Cm", "property": "plasma frequency and Fermi velocity", "method": {"name": "r²SCAN", "program": "The DFT code and BoltzTraP2 26.3.1", "known_error": "In our tests on 28 metals, its plasma frequencies missed the measured ones by 13% in the median and were mostly too high, most of all in the magnets Fe and FeSn, at 1.7 and 2.6 times the measured."}, "notes": ["BoltzTraP2 interpolated the bands from 1861 irreducible k-points. The sums over the Fermi surface are at 300 K, without spin–orbit coupling. The plasma frequency is Drude's, unscreened. All electrons are taken to have one mean free path λ, which isn't calculated. Correlations that make electrons heavier are left out.", "These are the figures of the magnetic order that is given, and can change much with that order."], "caution": "The crystal's structure or ground state is in some doubt; see the notes after the results.", "structure": {"cell": {"a": 15.302, "b": 4.308, "c": 10.036, "beta": 100.99}, "sites": [["Ba", "2a", 0, 0, 0], ["Ba", "2a", 0.1029, 0, 0.4218], ["Ba", "2a", 0.2989, 0, 0.2251], ["Ba", "2a", 0.3939, 0, 0.6118], ["Ba", "2a", 0.7049, 0, 0.7922], ["Pt", "2a", 0.7541, 0, 0.4826]], "relaxed_in": "r²SCAN", "starting_structure": "a calculated one from the Alexandria database"}, "values": {"plasma_frequency_eV": 0.9, "rms_fermi_velocity_1e5_m_per_s": 1.56, "resistivity_times_mean_free_path_1e-16_ohm_m2": 109, "lowest_plasma_frequency_eV": 0.71, "highest_plasma_frequency_eV": 1.05, "resistivity_times_mean_free_path_along_best_axis_1e-16_ohm_m2": 86.8, "resistivity_times_mean_free_path_along_worst_axis_1e-16_ohm_m2": 163}, "ground_state": {"method": "r²SCAN", "program": "dft", "energy_above_hull_meV_per_atom": 74, "magnetic_order": "antiferromagnetic"}, "notes_on_the_results": {"notes": ["The plasma frequency is 1.05 eV at 7° from a, 0.90 along b and 0.71 at 7° from the normal to the ab plane, with a root mean square of 0.90. On their own k-mesh, these sums have 0.68 states per eV and atom at the Fermi level.", "The resistivity times λ is 86.8 × 10⁻¹⁶ Ω m² along a, 99.9 along b and 163 normal to the ab plane, with a harmonic mean of 109.", "The remaining notes are on the crystal's structure and ground state.", "Only some starts reach its moments, and DFT often gives such a metal moments that the real one lacks, so this one's may not be real."]}, "run_times": {"this_property": ["r²SCAN single point with band energies, 11 runs (12 atoms, 150 k-points, spin-polarised): from 88 s (bands at 43 k-points) to 12 min (bands at 621 k-points) on 16 vCPUs, summing to 64 min.", "BoltzTraP2, band interpolation and Boltzmann transport, 5 runs (12 atoms, 18 bands): from 3 s (43 irreducible k-points) to 17 s (1,861 irreducible k-points) on 4 vCPUs (AMD EPYC), summing to 31 s.", "Together these used 17 vCPU-hours."]}}